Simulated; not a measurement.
{"formula": "LaCo3Ga2", "space_group": "P6/mmm", "property": "relaxed structure and formation energy", "method": {"name": "r²SCAN", "program": "dft", "known_error": "On magnetic metals in our tests, it missed measured formation enthalpies by 0.08 eV per atom and volumes by 2% on average. Its competing phases and elements may have used one too. Put on one zero, their energies agreed within 0.13 meV per atom in nine of ten, but about one magnetic run in fifty ended in another state."}, "notes": ["A learned potential took the relaxation's first steps, and DFT finished it. No distortion of lower symmetry was looked for, except any that an order of spins or orbitals brings, so the crystal may be unstable against one.", "The hull is built from a list of measured and predicted phases of these elements, in the same method. Most of those were relaxed by a learned potential and then loosely by DFT, which in a few left the potential's cell as it was.", "In our tests the cohesive energies of 22 transition metals missed by 0.4 eV per atom on average, and a compound carries its elements' errors in proportion.", "The states at the Fermi level are averaged over about 0.1 eV.", "A label such as La1 counts that element's sites, in the structure's order.", "The formation energy is relative to double hcp La, ferromagnetic fcc Co (lower in r²SCAN than its usual form) and α-Ga.", "The relaxed crystal is itself among the listed phases, one from the Materials Project.", "r²SCAN puts the magnetic metals Cr, Fe and Co too low in energy beside many of their compounds, so one that has been made can seem unstable, most of all where that element is among its competing phases. In our tests, the formation energies of CoSb, Co₂P, Zr₂Co, HfCo₂, FeGe, FeSi and Cr₃Si lay about 0.1 to 0.2 eV per atom above measured ones, but those of Pt's alloys with Cr or Fe (CrPt₃, FePt, FePt₃ and Fe₃Pt) lay about as far below.", "r²SCAN can give a metal moments that are too large, or that the real one lacks, and can choose the wrong order."], "structure": {"cell": {"a": 8.993, "c": 3.995}, "sites": [["La", "1a", 0, 0, 0], ["La", "2d", "1/3", "2/3", 0.5], ["Co", "3f", 0.5, 0, 0], ["Co", "6l", 0.1804, 0.3608, 0], ["Ga", "6k", 0.3066, 0, 0.5]], "relaxed_in": "r²SCAN", "before_relaxation": {"source": "a calculated one from the Materials Project", "space_group": "P6/mmm", "cell": {"a": 9.186, "c": 3.859}, "sites": [["La", "1a", 0, 0, 0], ["La", "2d", "1/3", "2/3", 0.5], ["Co", "3f", 0.5, 0, 0], ["Co", "6l", 0.1816, 0.3632, 0], ["Ga", "6k", 0.3143, 0, 0.5]]}}, "values": {"formation_energy_eV_per_atom": -0.252, "energy_above_hull_meV_per_atom": 158, "cohesive_energy_eV_per_atom": 4.22, "band_gap_eV": 0.0, "states_at_fermi_level_per_eV_per_atom": 0.71, "unenhanced_sommerfeld_coefficient_mJ_per_K2_per_mol_of_atoms": 1.67, "density_g_per_cm3": 8.11, "volume_Å3_per_atom": 15.54, "magnetic_order": "antiferromagnetic", "kind_of_order_is_decided_in_this_method": true, "net_moment_μB_per_formula_unit": 0.0, "dimensions_of_bonding": 3, "is_polar": false, "nearest_neighbours_Å": {"Co–Ga": 2.46, "Co–Co": 2.5, "La–Co": 2.81}, "neighbours": {"La1": "6 Co at 2.81 Å, 12 Ga at 3.40 Å and 2 La at 3.99 Å", "La2": "12 Co (6 at 3.11 and 6 at 3.28 Å), 6 Ga at 3.12 Å and 2 La at 3.99 Å", "Co1": "4 Co at 2.50 Å, 4 Ga at 2.65 Å and 4 La at 3.28 Å", "Co2": "4 Ga at 2.46 Å, 4 Co (2 at 2.50 and 2 at 2.81 Å) and 3 La (1 at 2.81 and 2 at 3.11 Å)", "Ga": "6 Co (4 at 2.46 and 2 at 2.65 Å), 2 Ga at 2.76 Å and 4 La (2 at 3.12 and 2 at 3.40 Å)"}, "lowest_mixture_of_other_formulas": [{"formula": "LaGa2", "space_group": "P6/mmm", "share_of_atoms": 0.5, "formation_energy_eV_per_atom": -0.819, "structure_is_from": "the Materials Project"}, {"formula": "Co", "share_of_atoms": 0.5}], "energy_above_that_mixture_meV_per_atom": 158}, "notes_on_the_results": {"notes": ["Another structure of this formula, one built by analogy with a form of CeCo₃Ga₂, in space group P-62m, lies 12 meV per atom below the crystal. That structure has a formation energy of −0.263 eV per atom and 16.0 Å³ per atom, and is listed with 18 atoms in its primitive cell. On its own mesh of k-points, that structure's gap is zero in r²SCAN."]}, "run_times": {"relaxation_and_ground_state": ["r²SCAN single point, 2 runs (18 atoms): 19 s (250 k-points, light settings) and 49 s (54 k-points, spin-polarised) on 4 vCPUs.", "r²SCAN single point, 14 runs (spin-polarised): from 12 s to 75 s (both of those: 18 atoms, 250 k-points, light settings) on 16 vCPUs (AMD EPYC), summing to 10 min.", "r²SCAN relaxation, 4 runs (spin-polarised): from 32 s (18 atoms, 160 k-points, 7 steps) to 2.5 min (36 atoms, 5×5×5 k-mesh, 7 steps) on 16 vCPUs (AMD EPYC), summing to 4.6 min.", "r²SCAN single point, 28 runs (spin-polarised, light settings): from 65 s (18 atoms, 250 k-points) to 27 min (36 atoms, 5×5×5 k-mesh) on 16 vCPUs (AMD EPYC), summing to 2.3 h.", "r²SCAN single point, 2 runs (18 atoms, 250 k-points, spin-polarised, light settings): 3.6 to 5.5 min each on 32 vCPUs (AMD EPYC).", "r²SCAN single point, with its SCF unconverged, 2 runs (18 atoms, 250 k-points, spin-polarised, light settings): 3.9 to 7.5 min each on 16 vCPUs (AMD EPYC).", "r²SCAN single point with band energies (36 atoms, 252 k-points, bands at 68 k-points, spin-polarised): 1.7 min on 16 vCPUs (AMD EPYC).", "Together these used 49 vCPU-hours."]}}